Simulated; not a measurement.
{"formula": "V3O7", "space_group": "Pmmn", "property": "electronic permittivity and Born charges", "method": {"name": "HSE06 perturbation theory, with the ions held, on the structure from r²SCAN+U+rVV10 (U = 1 eV on V), in its magnetic order", "program": "dft", "known_error": "In our tests of HSE06 on 15 magnetic insulators, beside four in which it gave no value or didn't finish, the electronic permittivity was typically 6% from the measured one, and no crystal's mean error was much over 10%, except in two compounds of Eu, whose values were 20 and 51% too high."}, "notes": ["The indices and the reflectance, at normal incidence, hold well below the gap and above the vibrations, and the polarisability is by Clausius and Mossotti's relation. A single permittivity is a mean over directions, and the single index and the reflectance follow from the mean electronic permittivity. The principal indices are listed lowest first, and the birefringence is their spread.", "Tensors have x along a and y in the plane of a and b, and a Born tensor is that of the atom at its site's listed position, with a row for each direction of the field. An element's sites are numbered in the structure's order.", "The structure's stability wasn't tested in HSE06.", "The remaining notes are on the crystal's structure and ground state.", "r²SCAN+U+rVV10 can choose the wrong magnetic order, or give one to a crystal that really has none.", "A U can give moments to a compound with one d electron that really has none, as it does the metal SrVO₃, and VO₂, whose ions really pair."], "caution": "Some of these results are doubtful; see the notes after them.", "structure": {"origin_choice": 2, "cell": {"a": 5.393, "b": 10.659, "c": 4.196}, "sites": [["V", "2a", 0.25, 0.25, 0.119], ["V", "4e", 0.25, 0.5234, 0.8878], ["O", "2a", 0.25, 0.25, 0.4977], ["O", "4e", 0.25, 0.5294, 0.5128], ["O", "8g", 0.0206, 0.1144, 0.9989]], "relaxed_in": "r²SCAN+U+rVV10 (U = 1 eV on V)", "starting_structure": "a calculated one from the Alexandria database"}, "values": {"electronic_permittivity": 4.42, "refractive_index": 2.1, "principal_refractive_indices": [1.957, 2.008, 2.321], "birefringence": 0.364, "reflectance_below_the_gap": 0.126, "electronic_polarisability_Å3_per_formula_unit": 15.3, "electronic_permittivity_tensor": [[5.39, 0, 0], [0, 3.83, 0], [0, 0, 4.03]], "born_charges_e": [{"site": "V1", "mean": 4.11, "tensor": [[3.42, 0, 0], [0, 5.18, 0], [0, 0, 3.75]]}, {"site": "V2", "mean": 4.78, "tensor": [[7.32, 0, 0], [0, 2.85, 0.24], [0, 0.18, 4.16]]}, {"site": "O1", "mean": -1.46, "tensor": [[-0.76, 0, 0], [0, -0.91, 0], [0, 0, -2.7]]}, {"site": "O2", "mean": -1.26, "tensor": [[-0.63, 0, 0], [0, -0.39, -0.08], [0, -0.06, -2.77]]}, {"site": "O3", "mean": -2.42, "tensor": [[-4.01, -0.82, 0.77], [-0.77, -2.29, -0.22], [0.35, -0.11, -0.96]]}]}, "ground_state": {"method": "r²SCAN+U+rVV10", "program": "dft", "energy_above_hull_meV_per_atom": 43, "magnetic_order": "ferromagnetic", "kind_of_order_is_decided_in_this_method": false}, "notes_on_the_results": {"notes": ["Where the gap without exact exchange is narrow or closed, as it is here, HSE06's electronic permittivity can be far off.", "The remaining notes are on the crystal's structure and ground state.", "Another structure of this formula, one from the Materials Project in space group C2/c, lies 36 meV per atom below the crystal.", "The magnetic order is undecided, since the lowest states are too close to rank with confidence."]}, "run_times": {"this_property": ["HSE06 single point (20 atoms, 32 k-points, spin-polarised): 3.5 min on 16 vCPUs (Intel Xeon).", "HSE06 DFPT permittivity and Born charges with their ground state (20 atoms, 32 k-points, further k-points of its own for the field's response, spin-polarised): 8.8 min on 32 vCPUs (Intel Xeon).", "Together these used 5.6 vCPU-hours."]}}